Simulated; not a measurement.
{"formula": "Ba2RhCuSb2", "space_group": "P-6m2", "property": "relaxed structure and formation energy", "method": {"name": "r²SCAN+rVV10", "program": "dft", "known_error": "On compounds with a large volume per atom in our tests, it missed measured formation enthalpies by 0.06 eV per atom and volumes by 1.7% on average. Its competing phases and elements may have used any of our builds. Put on one zero, their energies agreed within 0.13 meV per atom in nine of ten, but about one magnetic run in fifty ended in another state."}, "notes": ["A learned potential took the relaxation's first steps, and DFT finished it. No distortion of lower symmetry was looked for, except any that an order of spins or orbitals brings, so the crystal may be unstable against one.", "The values with spin–orbit coupling rest on a further run, with no atom moved. All the others leave it out.", "The hull is built from a list of measured and predicted phases of these elements, in the same method. Most of those were relaxed by a learned potential and then loosely by DFT, which in a few left the potential's cell as it was.", "In our tests the cohesive energies of 22 transition metals missed by 0.4 eV per atom on average, and a compound carries its elements' errors in proportion.", "The states at the Fermi level are averaged over about 0.1 eV.", "A label such as Sb1 counts that element's sites, in the structure's order.", "The formation energy is relative to bcc Ba, fcc Rh, fcc Cu and rhombohedral Sb.", "Our list of phases has no other structure of this formula, so none was compared."], "structure": {"cell": {"a": 4.503, "c": 9.841}, "sites": [["Ba", "2g", 0, 0, 0.2484], ["Rh", "1c", "1/3", "2/3", 0], ["Cu", "1f", "2/3", "1/3", 0.5], ["Sb", "1d", "1/3", "2/3", 0.5], ["Sb", "1e", "2/3", "1/3", 0]], "relaxed_in": "r²SCAN+rVV10", "before_relaxation": {"source": "a calculated one from the Open Quantum Materials Database", "space_group": "P-6m2", "cell": {"a": 4.547, "c": 9.931}, "sites": [["Ba", "2g", 0, 0, 0.2483], ["Rh", "1c", "1/3", "2/3", 0], ["Cu", "1f", "2/3", "1/3", 0.5], ["Sb", "1d", "1/3", "2/3", 0.5], ["Sb", "1e", "2/3", "1/3", 0]]}}, "values": {"formation_energy_eV_per_atom": -0.807, "energy_above_hull_meV_per_atom": 83, "cohesive_energy_eV_per_atom": 4.14, "band_gap_eV": 0.0, "states_at_fermi_level_per_eV_per_atom": 0.72, "unenhanced_sommerfeld_coefficient_mJ_per_K2_per_mol_of_atoms": 1.69, "density_g_per_cm3": 6.58, "volume_Å3_per_atom": 28.8, "magnetic_order": "none", "list_of_orders": [{"order": "spins opposed in all of the Rh–Rh pairs at 9.84 Å (0.3 μB on Rh)", "energy_meV_per_magnetic_atom": -16.9}, {"order": "parallel spins (0.3 μB on Rh)", "energy_meV_per_magnetic_atom": -16.8}, {"order": "no moments", "energy_meV_per_magnetic_atom": 0}], "formation_energy_with_spin_orbit_eV_per_atom": -0.807, "band_gap_with_spin_orbit_eV": 0.0, "states_at_fermi_level_with_spin_orbit_per_eV_per_atom": 0.74, "dimensions_of_bonding": 3, "is_polar": false, "nearest_neighbours_Å": {"Cu–Sb": 2.6, "Rh–Sb": 2.6, "Ba–Rh": 3.57}, "neighbours": {"Ba": "3 Rh at 3.57 Å, 6 Sb (3 at 3.57 and 3 at 3.59 Å) and 3 Cu at 3.59 Å", "Rh": "3 Sb at 2.60 Å and 6 Ba at 3.57 Å", "Cu": "3 Sb at 2.60 Å and 6 Ba at 3.59 Å", "Sb1": "3 Cu at 2.60 Å and 6 Ba at 3.59 Å", "Sb2": "3 Rh at 2.60 Å and 6 Ba at 3.57 Å"}, "lowest_mixture_of_other_formulas": [{"formula": "Ba5Sb4", "space_group": "Cmce", "share_of_atoms": 0.375, "formation_energy_eV_per_atom": -1.316, "structure_is_from": "the Materials Project"}, {"formula": "BaRhSb", "space_group": "P2_1/c", "share_of_atoms": 0.25, "formation_energy_eV_per_atom": -0.911, "structure_is_by_analogy": true}, {"formula": "BaRh2Sb2", "space_group": "C2/c", "share_of_atoms": 0.208, "formation_energy_eV_per_atom": -0.811, "structure_is_from": "our own calculations"}, {"formula": "Cu", "share_of_atoms": 0.167}], "energy_above_that_mixture_meV_per_atom": 83}, "notes_on_the_results": {"notes": ["No state is clearly lower than this one, of those found from six collinear starts. The list's distances and energies, per Rh, are from rougher runs with fewer k-points, on the structure relaxed from parallel spins. With the two compared states relaxed and with the full k-points, the lowest of them lies 0.1 meV per Rh below this state, which is too little to count."]}, "run_times": {"relaxation_and_ground_state": ["The learned potential PET-MAD, first guess at the structure, which DFT may not use (6 atoms): 10 s on 4 vCPUs (AMD EPYC).", "r²SCAN+rVV10 single point, 12 runs: from 10 s (6 atoms, 256 k-points, light settings) to 49 s (6 atoms, 726 k-points, spin-polarised) on 4 vCPUs (AMD EPYC), summing to 5.0 min.", "r²SCAN+rVV10 single point, 3 runs (12 atoms, spin-polarised): from 24 s to 29 s (both of those: 363 k-points) on 16 vCPUs (AMD EPYC), summing to 78 s.", "r²SCAN+rVV10 relaxation (6 atoms, 256 k-points, 4 steps): 11 s on 4 vCPUs (AMD EPYC).", "r²SCAN+rVV10 relaxation, 8 runs: from 10 s (6 atoms, 605 k-points, 4 steps) to 59 s (12 atoms, 363 k-points, spin-polarised, 5 steps) on 16 vCPUs (AMD EPYC), summing to 4.6 min.", "r²SCAN+rVV10 single point, 5 runs (spin-polarised): from 61 s (12 atoms, 128 k-points, light settings) to 2.3 min (12 atoms, 363 k-points) on 16 vCPUs (AMD EPYC), summing to 8.9 min.", "r²SCAN+rVV10 relaxation, 4 runs (spin-polarised, 4 steps): from 3.3 min (6 atoms, 605 k-points) to 13 min (12 atoms, 363 k-points) on 16 vCPUs (AMD EPYC), summing to 26 min.", "r²SCAN+rVV10 single point with band energies (6 atoms, 324 k-points, bands at 128 k-points): 11 s on 16 vCPUs (AMD EPYC).", "r²SCAN+rVV10 single point with density of states (6 atoms, 147 k-points, 1,176-point k-mesh for the density of states): 20 s on 4 vCPUs (AMD EPYC).", "r²SCAN+rVV10+SOC single point with density of states (6 atoms, 147 k-points, 1,176-point k-mesh for the density of states): 19 s on 16 vCPUs (AMD EPYC).", "Together these used 11 vCPU-hours."]}}